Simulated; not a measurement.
{"formula": "NbMn4Ru", "space_group": "F-43m", "property": "altermagnetism and spin splitting", "method": {"name": "r²SCAN", "program": "The DFT code and BoltzTraP2 26.3.1", "known_error": "Its classing of a given order agreed with a second analysis for all 137 antiferromagnets in our tests, and r²SCAN overstated the largest splitting by 40% in the one metal that we set against photoemission (Yang et al., arXiv:2405.12575)."}, "notes": ["The remaining notes are on the crystal's structure and ground state.", "r²SCAN can give a metal moments that are too large, or that the real one lacks, and can choose the wrong order."], "caution": "The crystal's structure or ground state is in some doubt; see the notes after the results.", "values": {"is_altermagnet": true, "largest_spin_moment_within_a_sphere_μB": 2.61, "wave_type": "d", "mean_splitting_in_the_top_1_eV_of_filled_states_eV": 0.119, "mean_splitting_in_the_bottom_1_eV_of_empty_states_eV": 0.12, "largest_splitting_in_those_filled_states_eV": 0.649, "largest_spin_polarisation_of_a_current_percent": null, "is_clearly_below_other_sorts_of_order": false, "best_other_order_less_best_altermagnet_meV_per_magnetic_atom": 0.7}, "structure": {"cell": {"a": 6.843}, "sites": [["Nb", "4a", 0, 0, 0], ["Mn", "16e", 0.6246, 0.6246, 0.6246], ["Ru", "4c", 0.25, 0.25, 0.25]], "relaxed_in": "r²SCAN", "starting_structure": "a calculated one from the Alexandria database"}, "ground_state": {"method": "r²SCAN", "program": "dft", "energy_above_hull_meV_per_atom": 150, "magnetic_order": "antiferromagnetic"}, "notes_on_the_results": {"notes": ["In the calculated order, spins are opposed in 2/3 of the Mn–Mn pairs at 2.41 Å and in 2/3 at 2.43 Å. The real crystal's pattern can be another.", "It is an altermagnet, of d-wave type. No translation or inversion takes one spin's atoms to the other's, but a fourfold rotoinversion does. So the two spins' bands are split, with a sign that changes across two surfaces through Γ. Of the orders that were searched, the best that isn't an altermagnet lies within 4 meV per Mn of it, which is too close to rank. An order that alternates from cell to cell is no altermagnet. For each of the 3 distinct ways to double the cell, the one that is most like this order was also run, with no atom moved from this order's own relaxed structure. The lowest of those, which alternates across the (111) planes, lies 4.2 meV per Mn higher. The energy that is given for the best other order counts the lowest of the doubled cells too.", "The splittings leave out spin–orbit coupling, and are between each band and the same band of the other spin at its k-point. A mean splitting is over a mesh of 1,009 k-points that is skewed to keep off the planes where symmetry allows no splitting. The largest splitting found in the top 1 eV of the filled states is 0.65 eV, between −0.73 and −0.08 eV from the Fermi level, at a point near k = (0.29, 0.29, 0.14). Bands are paired in order of energy, which understates a splitting where they cross. By BoltzTraP2, at 300 K and with one relaxation time for both spins, a current is polarised by 2% at most, which is less than the k-mesh resolves. Here k is in the reciprocal axes of the conventional cell.", "The remaining notes are on the crystal's structure and ground state.", "Another structure of this formula, one from our own calculations in space group P-6m2, lies 28 meV per atom below the crystal.", "In its magnetic order, a distortion strains the crystal by up to 2.1%, which is averaged out in the structure that is given."]}, "run_times": {"this_property": ["r²SCAN single point with band energies (6 atoms, 10×10×10 k-mesh, bands at 504 k-points, spin-polarised): 30 s on 16 vCPUs (AMD EPYC).", "BoltzTraP2, band interpolation and Boltzmann transport for one spin (6 atoms, 5 bands, 428 irreducible k-points): 4 s on 16 vCPUs (AMD EPYC).", "r²SCAN single point, 3 runs (spin-polarised): from 21 s (6 atoms, 8×8×8 k-mesh) to 61 s (12 atoms, 256 k-points) on 4 vCPUs (AMD EPYC), summing to 2.2 min.", "r²SCAN single point (12 atoms, 256 k-points, spin-polarised): 24 s on 16 vCPUs (AMD EPYC).", "Together these used 24 vCPU-minutes."]}}